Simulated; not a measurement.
{"material": "amorphous SiO₂/largely crystalline HfO₂ with an oxide layer of 75% Lu and 25% Sc", "family": "dipole layers between amorphous silica and largely crystalline hafnia", "design": {"dopant": "Sc", "codopant": "Lu", "share": 75}, "added_cations_1e14_per_cm2": {"Lu": 5.44, "Sc": 1.81}, "method": "Learned potentials made this structure. NEP89 quenched the two films, and PET-MAD relaxed them, and then, with every mass set to 25 u, melted the middle of the stack at 5000 K, held it at 3200 K for 4.5 ps, cooled it to 1400 K in 9 ps and then to 100 K, and relaxed it. r²SCAN at 500 eV (PAW, Γ point, dipole correction) then relaxed it for up to 12 steps, towards 0.12 eV/Å. Atoms tagged 0 stayed where the potentials put them, and those tagged 2 moved as one body. The undoped stacks' and crystalline oxides' values were calculated beforehand in the DFT code, with the same PAW files. A threshold shift is the vacuum step of a blank, which is the same stack with a layer of HfO₂, less this stack's.", "check_against_measurements": "This method missed its check: for six elements, differences between mean shifts were 0.32 V off, where 0.25 was allowed and predicting no change gives 0.44. That supports a large change's direction, and not its size. The other quantities are unchecked. No measured shift was compared for Lu. Measured with Sc alone, in other stacks: −0.05 V for a whole film of its oxide, with fixed charge taken out (Adachi et al., ECS Transactions 11(4), 157, 2007).", "limits": "There is no silicon channel, gate metal or fixed charge, and the layer was put at the interface by hand. The potentials have no explicit long-range electrostatics. PET-MAD's energies favour large dipoles more than r²SCAN's do, so it probably exaggerates differences between layers. The slab's free faces can set its gap. The melt's height is fixed by an assumed volume for each oxide, which the added thickness mostly repeats.", "note": "This is one small glass. Its step scatters from glass to glass by 0.6 to 1.2 V, depending on the layer, so only the mean of many is a prediction. A state's shares are as the DFT code divides it among the atoms, and another division would give other shares.", "zero_of_the_shifts": "The blank only adds HfO₂ to HfO₂, which should shift nothing, yet its vacuum step lies 0.26 ± 0.05 V from that of the stack with no layer, for an unknown cause. So the zero of these shifts is unsure by about that much, and those from the blank were mostly more negative than the measured ones. This layer's mean shift is negative from the blank and positive from the stack with no layer, so the calculation doesn't show which way it moves a threshold.", "threshold_shift_of_all_cells_V": {"mean": -0.256, "standard_error": 0.078, "cells": 124, "mean_from_the_stack_with_no_layer": 0.012}, "r2SCAN": {"vacuum_step_hafnia_less_silica_eV": -1.02, "slab_gap_eV": 4.132, "highest_filled_state_shares": {"O": 0.92, "Si": 0.0, "Hf": 0.04, "Sc": 0.0, "Lu": 0.05}, "lowest_empty_state_shares": {"O": 0.45, "Si": 0.01, "Hf": 0.5, "Sc": 0.0, "Lu": 0.04}, "threshold_shift_V": -0.27, "largest_force_left_eV_per_angstrom": 0.084, "dopants": {"Lu": {"effective_coordination_number": 4.99, "oxygen_bond_angstrom": 2.184, "share_of_its_oxygens_on_Si": 0.26, "share_of_its_oxygens_on_Hf": 0.78}, "Sc": {"effective_coordination_number": 5.01, "oxygen_bond_angstrom": 2.093, "share_of_its_oxygens_on_Si": 0.55, "share_of_its_oxygens_on_Hf": 0.45}}, "Si_O_Si_bridges": 42, "oxygens_on_one_Si": 12, "O_O_bonds": 0}, "structure_from_the_learned_potentials": {"cell_angstrom": [10.5, 10.5, 29.0], "elements": "O O O Si O Si Si Si Si O O O Si O O Si O O Si O Si O O Si O Si O Si O Si O O O O O Si O O Si O Si O O O O O O Si O O O O O O O Si O Si Si Si Si O Si O O O O O Si O O O O Hf O Hf Hf O O O O O O O O O Hf Hf O O O Hf O Hf O O O O Hf O Hf O O O Hf O Hf Hf O O O O Hf Hf Hf O Hf Hf O Hf O O O Hf Hf Hf O O O Hf O Hf O O O O O O O O Hf O O O Sc O O O O O O Lu O O O Lu O Lu O Lu Sc Lu Lu O", "tags": "10100111100101111100001100001000111111010101001000010001111010110101010022122122122221112121112222212211211121221221111211112212122111212111122211111111111111111111", "positions_angstrom": [[3.234, 3.542, 10.683], [8.64, 5.703, 7.561], [2.009, 9.783, 9.22], [5.654, 4.928, 6.752], [6.681, 10.021, 8.861], [6.021, 0.962, 9.141], [0.062, 5.408, 14.153], [4.85, 8.306, 13.479], [2.054, 3.431, 9.603], [6.353, 4.644, 8.198], [8.553, 8.902, 7.443], [2.113, 1.519, 13.209], [1.719, 0.686, 8.542], [8.47, 1.074, 12.03], [9.273, 4.697, 13.456], [9.39, 10.336, 11.347], [4.838, 0.605, 10.189], [0.399, 0.297, 11.576], [2.967, 1.622, 5.973], [2.766, 3.223, 5.662], [8.082, 9.222, 8.94], [2.188, 3.916, 8.031], [7.93, 7.862, 9.836], [1.68, 0.08, 12.558], [8.873, 7.211, 5.414], [7.969, 4.474, 8.408], [9.904, 9.843, 5.402], [2.728, 4.519, 6.616], [10.043, 6.615, 10.889], [0.227, 0.651, 5.943], [0.451, 7.987, 6.784], [4.494, 1.259, 5.48], [7.496, 3.671, 11.957], [9.09, 10.212, 9.764], [8.895, 4.695, 9.713], [2.677, 8.307, 9.436], [1.502, 1.886, 9.594], [5.979, 7.586, 14.364], [8.563, 2.838, 6.02], [5.429, 9.115, 12.125], [8.208, 5.837, 5.991], [6.951, 1.987, 10.02], [2.876, 1.287, 7.567], [6.698, 4.954, 14.164], [8.455, 3.114, 7.634], [5.592, 3.574, 5.886], [9.066, 8.833, 11.97], [9.53, 8.482, 6.23], [0.432, 0.506, 7.559], [6.58, 5.996, 5.943], [1.726, 0.815, 5.281], [1.957, 7.618, 10.684], [4.114, 5.325, 6.877], [0.811, 6.047, 8.57], [7.326, 1.817, 5.605], [8.65, 7.4, 11.228], [6.16, 1.564, 12.716], [4.441, 9.734, 10.987], [7.746, 4.961, 12.956], [1.43, 6.865, 7.318], [7.193, 2.135, 11.606], [1.761, 5.754, 6.167], [10.394, 5.449, 9.792], [0.844, 4.278, 10.357], [8.563, 4.352, 5.335], [9.123, 1.678, 15.407], [5.712, 1.647, 7.719], [4.216, 8.603, 9.867], [5.797, 2.002, 6.148], [7.746, 6.406, 12.132], [2.737, 7.598, 7.948], [9.898, 2.016, 5.639], [8.231, 3.006, 21.906], [9.705, 10.004, 23.29], [9.813, 8.456, 19.369], [9.707, 3.005, 23.29], [1.868, 8.254, 22.187], [9.65, 1.003, 19.224], [0.501, 4.753, 23.658], [2.981, 6.504, 21.902], [6.494, 6.79, 17.778], [5.702, 6.506, 21.708], [8.56, 1.256, 23.719], [3.308, 4.755, 23.716], [8.229, 6.508, 21.906], [4.137, 3.197, 14.147], [3.042, 1.405, 18.05], [0.491, 10.054, 19.592], [0.5, 8.255, 23.661], [4.414, 9.568, 14.437], [5.7, 10.005, 21.709], [3.25, 7.83, 18.444], [1.156, 4.754, 19.996], [0.394, 6.654, 19.506], [0.454, 3.004, 21.702], [5.749, 1.254, 23.665], [2.983, 3.005, 21.902], [8.56, 8.257, 23.719], [4.454, 3.004, 23.292], [0.037, 4.936, 15.707], [7.118, 1.256, 22.194], [3.307, 1.256, 23.716], [6.725, 4.765, 20.062], [4.556, 8.216, 19.894], [7.119, 4.756, 22.192], [10.492, 7.021, 13.949], [5.825, 6.528, 19.626], [5.519, 10.066, 19.617], [0.452, 10.004, 21.703], [4.026, 5.917, 18.897], [0.452, 6.505, 21.704], [8.561, 4.757, 23.718], [4.847, 9.785, 16.431], [7.116, 8.256, 22.196], [1.87, 4.753, 22.187], [1.66, 1.303, 20.046], [7.642, 1.038, 14.273], [9.803, 1.0, 17.155], [9.244, 9.631, 16.798], [4.452, 10.004, 23.293], [1.653, 6.603, 17.928], [9.591, 3.176, 17.934], [9.278, 6.033, 18.518], [8.942, 4.868, 16.951], [1.869, 1.255, 22.186], [9.705, 6.505, 23.29], [7.036, 8.251, 20.036], [5.749, 4.754, 23.663], [7.809, 9.69, 14.295], [4.452, 6.503, 23.293], [5.704, 3.004, 21.708], [6.147, 6.248, 15.814], [6.393, 9.785, 17.762], [4.362, 1.277, 19.596], [3.307, 8.255, 23.714], [4.264, 7.894, 16.688], [0.5, 1.256, 23.658], [1.776, 3.016, 18.012], [1.767, 8.313, 19.967], [4.444, 3.057, 17.706], [0.417, 2.915, 19.502], [2.98, 10.005, 21.903], [8.229, 10.006, 21.906], [5.748, 8.255, 23.668], [1.708, 7.42, 12.655], [3.141, 10.238, 11.846], [8.323, 6.874, 16.024], [7.054, 4.31, 16.623], [1.131, 0.281, 17.68], [3.598, 7.377, 13.119], [1.289, 9.308, 13.459], [4.249, 1.131, 13.908], [4.462, 5.17, 16.04], [1.448, 5.134, 13.342], [3.713, 9.874, 18.191], [2.946, 4.794, 17.489], [6.884, 1.13, 20.07], [8.091, 8.219, 18.08], [3.626, 0.93, 16.163], [2.668, 3.575, 12.706], [5.346, 3.35, 15.825], [5.834, 2.856, 19.522], [9.281, 8.436, 14.957], [6.036, 1.315, 15.388]]}, "structure_after_r2SCAN": {"cell_angstrom": [10.5, 10.5, 29.0], "elements": "O O O Si O Si Si Si Si O O O Si O O Si O O Si O Si O O Si O Si O Si O Si O O O O O Si O O Si O Si O O O O O O Si O O O O O O O Si O Si Si Si Si O Si O O O O O Si O O O O Hf O Hf Hf O O O O O O O O O Hf Hf O O O Hf O Hf O O O O Hf O Hf O O O Hf O Hf Hf O O O O Hf Hf Hf O Hf Hf O Hf O O O Hf Hf Hf O O O Hf O Hf O O O O O O O O Hf O O O Sc O O O O O O Lu O O O Lu O Lu O Lu Sc Lu Lu O", "tags": "10100111100101111100001100001000111111010101001000010001111010110101010022122122122221112121112222212211211121221221111211112212122111212111122211111111111111111111", "positions_angstrom": [[3.335, 3.565, 10.556], [8.64, 5.703, 7.561], [1.994, 9.777, 9.219], [5.654, 4.928, 6.752], [6.681, 10.021, 8.861], [6.048, 0.981, 9.132], [0.297, 5.523, 13.941], [5.239, 8.445, 13.353], [2.074, 3.428, 9.583], [6.353, 4.644, 8.198], [8.553, 8.902, 7.443], [2.331, 1.594, 13.1], [1.719, 0.686, 8.542], [8.664, 1.124, 11.94], [9.561, 4.76, 13.207], [9.52, 10.345, 11.281], [4.84, 0.68, 10.167], [0.541, 0.258, 11.543], [2.967, 1.622, 5.973], [2.766, 3.223, 5.662], [8.082, 9.222, 8.94], [2.188, 3.916, 8.031], [7.947, 7.889, 9.85], [1.818, 0.137, 12.553], [8.873, 7.211, 5.414], [7.969, 4.474, 8.408], [9.904, 9.843, 5.402], [2.728, 4.519, 6.616], [10.101, 6.668, 10.802], [0.227, 0.651, 5.943], [0.451, 7.987, 6.784], [4.494, 1.259, 5.48], [7.677, 3.67, 11.906], [9.146, 10.201, 9.723], [8.923, 4.677, 9.699], [2.723, 8.324, 9.411], [1.514, 1.886, 9.598], [6.429, 7.642, 14.045], [8.563, 2.838, 6.02], [5.649, 9.169, 11.904], [8.208, 5.837, 5.991], [7.034, 1.987, 9.97], [2.876, 1.287, 7.567], [7.025, 4.939, 14.141], [8.455, 3.114, 7.634], [5.592, 3.574, 5.886], [9.158, 8.873, 11.967], [9.53, 8.482, 6.23], [0.432, 0.506, 7.559], [6.58, 5.996, 5.943], [1.726, 0.815, 5.281], [2.096, 7.6, 10.69], [4.114, 5.325, 6.877], [0.811, 6.047, 8.57], [7.326, 1.817, 5.605], [8.733, 7.435, 11.204], [6.365, 1.572, 12.664], [4.521, 9.76, 10.907], [7.983, 4.975, 12.86], [1.43, 6.865, 7.318], [7.348, 2.147, 11.538], [1.761, 5.754, 6.167], [10.416, 5.438, 9.787], [0.885, 4.277, 10.361], [8.563, 4.352, 5.335], [9.625, 1.857, 15.178], [5.712, 1.647, 7.719], [4.267, 8.67, 9.755], [5.797, 2.002, 6.148], [7.845, 6.395, 12.048], [2.737, 7.598, 7.948], [9.898, 2.016, 5.639], [8.931, 3.323, 21.649], [10.405, 10.322, 23.033], [10.502, 8.762, 19.178], [10.407, 3.322, 23.033], [2.568, 8.572, 21.93], [10.351, 1.282, 18.894], [1.201, 5.07, 23.401], [3.681, 6.822, 21.646], [7.232, 7.058, 17.623], [6.402, 6.824, 21.452], [9.26, 1.574, 23.462], [4.009, 5.072, 23.46], [8.929, 6.826, 21.65], [4.42, 3.388, 13.963], [3.658, 1.665, 17.867], [1.19, 10.332, 19.342], [1.2, 8.573, 23.404], [4.995, 9.771, 14.288], [6.401, 10.323, 21.452], [3.967, 8.143, 18.173], [1.904, 5.048, 19.654], [1.092, 6.976, 19.248], [1.154, 3.322, 21.445], [6.449, 1.572, 23.409], [3.683, 3.323, 21.645], [9.26, 8.575, 23.462], [5.155, 3.321, 23.036], [0.305, 5.064, 15.481], [7.818, 1.574, 21.937], [4.008, 1.573, 23.459], [7.42, 5.071, 19.819], [5.237, 8.528, 19.643], [7.82, 5.074, 21.936], [10.714, 7.118, 13.686], [6.486, 6.833, 19.414], [6.228, 10.376, 19.378], [1.152, 10.321, 21.446], [4.697, 6.233, 18.671], [1.152, 6.823, 21.447], [9.261, 5.075, 23.461], [5.614, 10.167, 16.205], [7.816, 8.574, 21.939], [2.57, 5.071, 21.93], [2.331, 1.623, 19.781], [8.04, 1.248, 14.19], [10.532, 1.256, 16.872], [9.975, 9.897, 16.563], [5.152, 10.322, 23.036], [2.332, 6.963, 17.65], [10.09, 3.542, 17.806], [9.947, 6.408, 18.312], [9.338, 5.204, 16.849], [2.569, 1.573, 21.93], [10.405, 6.823, 23.033], [7.718, 8.571, 19.809], [6.449, 5.072, 23.406], [8.058, 9.912, 14.439], [5.152, 6.821, 23.036], [6.404, 3.322, 21.452], [6.574, 6.602, 15.73], [7.139, 10.099, 17.548], [5.048, 1.56, 19.364], [4.007, 8.572, 23.458], [5.178, 8.17, 16.481], [1.2, 1.574, 23.401], [2.248, 3.19, 17.663], [2.484, 8.624, 19.705], [4.94, 3.336, 17.505], [1.003, 3.224, 19.236], [3.68, 10.323, 21.646], [8.929, 10.324, 21.649], [6.448, 8.572, 23.411], [2.026, 7.51, 12.659], [3.212, 10.118, 11.832], [8.836, 7.14, 15.778], [7.456, 4.583, 16.604], [1.838, 0.44, 17.449], [3.889, 7.594, 13.169], [1.373, 9.468, 13.576], [4.473, 1.305, 13.831], [4.899, 5.475, 15.873], [1.735, 5.309, 13.187], [4.464, 10.162, 17.922], [3.482, 5.034, 17.406], [7.578, 1.461, 19.806], [8.794, 8.528, 17.871], [4.133, 1.144, 15.954], [2.882, 3.686, 12.588], [5.818, 3.705, 15.536], [6.517, 3.176, 19.212], [9.791, 8.745, 14.688], [6.498, 1.618, 15.337]]}, "run_times": ["melt and quench of 2 cells with the learned potential PET-MAD, 64 runs (164 atoms): 2,024 to 5,140 s each on 4 vCPUs (AMD EPYC, Intel Xeon).", "r²SCAN relaxation, 128 runs (164 atoms): 130 to 1,020 s each on 16 vCPUs (AMD EPYC, Intel Xeon).", "HSE06 single point, 4 runs (164 atoms): 425 to 596 s each on 16 vCPUs (AMD EPYC)."]}